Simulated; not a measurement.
{"formula": "LaAsSe", "space_group": "I4/mmm", "property": "orbital make-up of the electronic states", "method": {"name": "r²SCAN+rVV10, with Löwdin's projections of the states", "program": "our DFT code", "known_error": "In our tests on 61 crystals, our DFT code and VASP agreed within 0.05 eV on a centre and 1 point on a share nine times in ten, but another choice of orbitals often changes a share by 10 to 60% of itself, and typically moves a centre by 0.1 eV, or by 0.3 for an early metal's d and 0.7 for a metal's p."}, "notes": ["Our DFT code projects the states on free atoms' orbitals, made orthogonal by Löwdin's method, and our own script averages over energy, so counts and shares are approximate.", "A shell's centre is the mean energy of the middle 80% of its filled states, over all its element's atoms, and its marks are the means around their 10% and 90% points. Its count includes its share of the bonds, so a formally empty shell has one too.", "Energies are from the Fermi level, and states are counted down to −12 eV, or −17 for La 5d, As 4s, As 4p and Se 4p. A shell may have gaps between its marks, so its centre is a mean and needn't be a level. Weight in a distant band can pull a mark far out, and the centre too.", "Densities of states are of both spins, and are converged to about 5%, except beside narrow peaks and in dips. Those at the Fermi level are averaged over about 0.1 eV, so beside a steep edge they take in its tail.", "The rest of the states lies in shells that aren't named, such as most elements' outer s, or in no orbital, as between the atoms. Most metals' empty p shells aren't projected on, so their neighbours' counts and shares take in part of that weight.", "The d shell of La is wide enough to take in part of the neighbours' states, so its weight in the filled states and at the Fermi level can be too high.", "The f shell of La is empty in the free atom, so its count is mixed in from other states, and its weight in the filled states and at the Fermi level depends much on the projection.", "These states are calculated without spin–orbit coupling, which would split Se 4p."], "caution": "The crystal's structure or ground state is in some doubt; see the notes after the results.", "values": {"filled_shells": {"La 5d": {"electrons_per_atom": 1.9, "centre_eV": null, "lower_mark_eV": null, "upper_mark_eV": -0.8}, "La 4f": {"electrons_per_atom": 0.2, "centre_eV": -1.42, "lower_mark_eV": -4.5, "upper_mark_eV": -0.4}, "As 4s": {"electrons_per_atom": 1.7, "centre_eV": -10.07, "lower_mark_eV": -11.9, "upper_mark_eV": -6.1}, "As 4p": {"electrons_per_atom": 3.4, "centre_eV": -2.2, "lower_mark_eV": null, "upper_mark_eV": -0.6}, "Se 4p": {"electrons_per_atom": 4.6, "centre_eV": -2.06, "lower_mark_eV": -3.5, "upper_mark_eV": -0.8}}, "states_at_the_fermi_level_per_eV_per_atom": 0.14, "mean_states_per_eV_per_atom_in_ranges_from_the_fermi_level": {"−1.5 to 0 eV": 0.8, "−0.3 to 0 eV": 0.26, "0 to 0.3 eV": 0.084, "0 to 1.5 eV": 0.13}, "shares_at_the_fermi_level_percent": {"As 4p": 47, "Se 4p": 39, "La 4f": 4, "La 5d": 4, "As 4s": 3, "the rest": 3}, "states_at_the_fermi_level_per_eV_per_atom_of_its_element": {"La 5d": 0.018, "La 4f": 0.018, "As 4s": 0.013, "As 4p": 0.2, "Se 4p": 0.17}}, "structure": {"cell": {"a": 4.065, "c": 18.254}, "sites": [["La", "4e", 0, 0, 0.1401], ["As", "4c", 0, 0.5, 0], ["Se", "4e", 0, 0, 0.313]], "relaxed_in": "r²SCAN+rVV10", "starting_structure": "a calculated one from the Alexandria database"}, "ground_state": {"method": "r²SCAN+rVV10", "program": "our DFT code", "energy_above_hull_meV_per_atom": 64, "magnetic_order": "none"}, "notes_on_the_results": {"notes": ["Part of La 5d lies far down, among the s bands, which pull its lower mark down to −11.2 eV, and can pull its centre too, which comes out at −3.06 eV, so neither is given as a value.", "Part of As 4p lies far down, among the s bands, which pull its lower mark down to −6.3 eV, so that isn't given as a value.", "Within 1.5 eV of the Fermi level the density of states, per eV and atom and averaged over about 0.1 eV, is highest (1.24) at −1.20 eV. It stays above half of that from −2.78 to −0.53 eV, which reaches beyond those 1.5 eV. Within 1.5 eV of the Fermi level it is lowest (0.071) at +0.10 eV.", "The remaining notes are on the crystal's structure and ground state.", "The crystal lies 64 meV per atom above another structure of this formula, one built by analogy with a form of CeAsSe, in space group Pnma.", "The ground state's bands, in r²SCAN+rVV10, touch or overlap only slightly, and that functional can close a real gap."]}, "run_times": {"this_property": ["Our DFT code, r²SCAN+rVV10 single point with density of states (6 atoms, 9×9×9 k-mesh, 17×17×17 k-mesh for the density of states): 42 s on 16 vCPUs (Intel Xeon)."]}}